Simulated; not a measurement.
{"formula": "YCu7O12", "space_group": "Im-3", "property": "orbital make-up of the electronic states", "method": {"name": "r²SCAN, with Löwdin's projections of the states", "program": "our DFT code", "known_error": "In our tests on 61 crystals, our DFT code and VASP agreed within 0.05 eV on a centre and 1 point on a share nine times in ten, but another choice of orbitals often changes a share by 10 to 60% of itself, and typically moves a centre by 0.1 eV, or by 0.3 for an early metal's d and 0.7 for a metal's p."}, "notes": ["Our DFT code projects the states on free atoms' orbitals, made orthogonal by Löwdin's method, and our own script averages over energy, so counts and shares are approximate.", "A shell's centre is the mean energy of the middle 80% of its filled states, over all its element's atoms, and its marks are the means around their 10% and 90% points. Its count includes its share of the bonds, so a formally empty shell has one too.", "What a shell has below the lowest energy that is counted, as in the 2s bands of N, O and F, is left out, so its count can be short.", "Energies are from the valence-band top, and states are counted down to −12 eV. A shell may have gaps between its marks, so its centre is a mean and needn't be a level. Weight in a distant band can pull a mark far out, and the centre too.", "The shares of the highest filled and the lowest empty state are means over any states that are degenerate with them. Those within 0.3 eV can differ, since a flatter band nearby can outweigh that state.", "The rest of the states lies in shells that aren't named, such as most elements' outer s, or in no orbital, as between the atoms. Most metals' empty p shells aren't projected on, so their neighbours' counts and shares take in part of that weight.", "The d shell of Y is wide enough to take in part of the neighbours' states, so its weight in the filled states can be too high.", "The remaining notes are on the crystal's structure and ground state.", "r²SCAN can choose the wrong magnetic order, or give one to a crystal that really has none."], "caution": "The crystal's structure or ground state is in some doubt; see the notes after the results.", "structure": {"cell": {"a": 7.226}, "sites": [["Y", "2a", 0, 0, 0], ["Cu", "6b", 0, 0.5, 0.5], ["Cu", "8c", 0.25, 0.25, 0.25], ["O", "24g", 0, 0.1691, 0.3075]], "relaxed_in": "r²SCAN", "starting_structure": "a calculated one from the Materials Project"}, "values": {"filled_shells": {"Y 4d": {"electrons_per_atom": 1.1, "centre_eV": -3.35, "lower_mark_eV": -6.4, "upper_mark_eV": -0.8}, "Cu 3d": {"electrons_per_atom": 9.0, "centre_eV": -3.38, "lower_mark_eV": -5.8, "upper_mark_eV": -1.3}, "O 2p": {"electrons_per_atom": 5.0, "centre_eV": -3.34, "lower_mark_eV": -6.2, "upper_mark_eV": -0.6}}, "shares_within_0.3_eV_of_the_valence_band_top_percent": {"O 2p": 68, "Cu 3d": 28, "the rest": 3}, "shares_within_0.3_eV_of_the_conduction_band_bottom_percent": {"Cu 3d": 47, "O 2p": 45, "Y 4d": 1, "the rest": 7}, "shares_of_the_highest_filled_state_percent": {"O 2p": 69, "Cu 3d": 28, "the rest": 3}, "shares_of_the_lowest_empty_state_percent": {"Cu 3d": 51, "O 2p": 41, "Y 4d": 1, "the rest": 8}}, "ground_state": {"method": "r²SCAN", "program": "our DFT code", "energy_above_hull_meV_per_atom": 24, "magnetic_order": "antiferromagnetic"}, "notes_on_the_results": {"notes": ["The remaining notes are on the crystal's structure and ground state.", "Without a U, the gap in r²SCAN of a compound with moments on an open d shell can be several times too narrow."]}, "run_times": {"this_property": ["Our DFT code, r²SCAN single point with density of states (40 atoms, 4×4×4 k-mesh, 8×8×8 k-mesh for the density of states, spin-polarised): 50 s on 16 vCPUs (AMD EPYC)."]}}